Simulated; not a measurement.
{"formula": "AgAlSi3O8", "space_group": "P-1", "property": "Bader charges", "method": {"name": "r²SCAN, with Bader's analysis of the density", "program": "our DFT code", "known_error": "In our tests on over 100 crystals, our DFT code's and VASP's mean charges of an element differed by 0.01 e in the median, and by about 0.3 e at most, in perchlorates, where our DFT code's match a calculation with all the electrons."}, "notes": ["Sites are numbered by element in the order of the structure's list, and are given only where an element's atoms differ by 0.05 e or more.", "A Bader charge is not an oxidation state: in a salt it's usually smaller, and in an alloy it also counts how the atoms share the space.", "Our own script averages the atoms' charges, and gives any maximum of the density on a bond between two like atoms of a non-metal or metalloid to those atoms.", "The remaining notes are on the crystal's structure and ground state.", "r²SCAN puts Cu's and Ag's filled d levels too high, so such a compound's gap is typically 0.8 to 1.5 eV too narrow, and can close."], "values": {"mean_charges_e": {"Ag": 0.74, "Al": 2.59, "Si": 3.35, "O": -1.67}, "charges_of_unlike_sites_e": {"O1": -1.66, "O2": -1.65, "O3": -1.68, "O4": -1.7, "O5": -1.68, "O6": -1.66, "O7": -1.65, "O8": -1.7}, "mean_basin_volumes_Å3": {"Ag": 20.8, "Al": 3.5, "Si": 2.7, "O": 17.1}}, "structure": {"cell": {"a": 7.18, "b": 7.504, "c": 7.762, "alpha": 114.36, "beta": 108.44, "gamma": 99.65}, "sites": [["Ag", "2i", 0.1583, 0.2852, 0.2653], ["Al", "2i", 0.2044, 0.8412, 0.1758], ["Si", "2i", 0.24, 0.1877, 0.8182], ["Si", "2i", 0.3094, 0.5874, 0.8043], ["Si", "2i", 0.3629, 0.8064, 0.5649], ["O", "2i", 0.0379, 0.1293, 0.8571], ["O", "2i", 0.1804, 0.703, 0.9202], ["O", "2i", 0.2264, 0.339, 0.7166], ["O", "2i", 0.262, 0.9798, 0.6606], ["O", "2i", 0.2812, 0.7174, 0.3182], ["O", "2i", 0.2783, 0.6095, 0.5969], ["O", "2i", 0.3855, 0.0952, 0.3071], ["O", "2i", 0.4433, 0.3113, 0.0425]], "relaxed_in": "r²SCAN", "starting_structure": "a calculated one from the Materials Project"}, "ground_state": {"method": "r²SCAN", "program": "our DFT code", "energy_above_hull_meV_per_atom": 16, "magnetic_order": "none"}, "run_times": {"this_property": ["Our DFT code, r²SCAN single point with Bader charges (26 atoms, 150 k-points): 24 s on 16 vCPUs (AMD EPYC)."]}}